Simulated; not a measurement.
{"formula": "Ni5Au", "space_group": "Cmmm", "property": "magnetic ground state among collinear orders", "method": {"name": "r²SCAN", "program": "dft", "known_error": "On metals of V to Ni other than oxides and halides in our tests, it told rightly whether a magnet has a net moment or is an antiferromagnet in 82 of 96, made strong magnets' net moments 14% too large on average, and gave moments to 13 of 22 that have no magnetic order. Its competing phases and elements may have used any of our builds. Put on one zero, their energies agreed within 0.13 meV per atom in nine of ten, but about one magnetic run in fifty ended in another state."}, "notes": ["The moments are spins alone, and a site's is that within a sphere whose radius is about 0.4 of its atom's shortest bond.", "A label such as Ni1 counts that element's sites, in the structure's order.", "The values with spin–orbit coupling rest on a further run, with no atom moved and the spins started along c. All the others leave it out.", "Moments that are too large can reverse the polarisation's sign, as they do in iron.", "In our tests r²SCAN made most magnetic metals' net moments too large, a few by over half. A weak moment can be several times too large, and even a large one may not be real."], "caution": "Some of these results are doubtful; see the notes after them.", "structure": {"cell": {"a": 3.605, "b": 10.812, "c": 3.608}, "sites": [["Ni", "2a", 0, 0, 0], ["Ni", "4i", 0, 0.3255, 0], ["Ni", "4j", 0, 0.1746, 0.5], ["Au", "2c", 0.5, 0, 0.5]], "relaxed_in": "r²SCAN", "starting_structure": "a calculated one from the Alexandria database"}, "values": {"magnetic_order": "ferromagnetic", "kind_of_order_is_decided_in_this_method": true, "net_moment_μB_per_formula_unit": 3.7, "magnetisation_T": 0.61, "site_moments_μB": {"Ni1": 0.7, "Ni2": 0.82, "Ni3": 0.82, "Au": 0.08}, "spin_polarisation_at_fermi_level_percent": -78, "with_spin_orbit": {"sizes_of_spin_moments_μB": {"Ni": {"from": 0.7, "to": 0.8}}, "net_spin_moment_μB_per_formula_unit": 3.65}, "without_it_on_the_same_k_points": {"sizes_of_spin_moments_μB": {"Ni": {"from": 0.71, "to": 0.81}}, "net_spin_moment_μB_per_formula_unit": 3.68}, "list_of_orders": [{"order": "parallel spins", "energy_meV_per_magnetic_atom": 0}, {"order": "spins opposed in half of the Ni3–Ni3 pairs at 2.43 Å, none of the Ni2–Ni3 pairs at 2.43 Å and half of the Ni1–Ni2 pairs at 2.61 Å (0.4 to 0.7 μB on Ni)", "energy_meV_per_magnetic_atom": 59}, {"order": "spins opposed in half of the Ni3–Ni3 pairs at 2.43 Å and none of the Ni2–Ni3 pairs at 2.43 Å (0.7 μB on only 4/5 of the Ni)", "energy_meV_per_magnetic_atom": 60}, {"order": "spins opposed in all of the Ni3–Ni3 pairs at 2.43 Å, all of the Ni2–Ni3 pairs at 2.43 Å and none of the Ni1–Ni2 pairs at 2.61 Å (0.4 to 0.8 μB on Ni)", "energy_meV_per_magnetic_atom": 72}]}, "ground_state": {"method": "r²SCAN", "program": "dft", "energy_above_hull_meV_per_atom": 82}, "notes_on_the_results": {"notes": ["By their coarse meshes of k-points, the list's energies can be several meV off.", "The polarisation is averaged over about 0.1 eV, and is negative since it favours the minority spin.", "This is the lowest state found from 28 collinear starts. The list's distances and energies, per Ni, are from rougher runs with fewer k-points, on the structure relaxed from parallel spins. With the two compared states relaxed and with the full k-points, the best other state lies 54 meV per Ni higher. The list leaves out further states, from +61 up."]}}